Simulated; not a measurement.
{"formula": "Fe3Sn", "space_group": "P6_3/mmc", "property": "dilute substitutional solute", "of": {"solute": "Cu"}, "method": {"name": "r²SCAN supercell, relaxed in a fixed cell and corrected for its strain", "program": "dft", "known_error": "In pure non-magnetic metals, plain r²SCAN missed 22 measured heats of solution by 0.13 eV on average and up to 0.5, 32 changes of volume by 0.6 Å³ and up to 3.8, with transition metals' the worst, and 18 bindings with a vacancy by 0.07 eV and up to 0.2, and all three heats at saturation were 0.3 to 0.7 eV too high; no compound was checked; no magnet was checked in this functional."}, "notes": ["One atom of Cu took the place of one of Fe or Sn in a ferromagnetic supercell of 48 atoms that repeats every 9.5 Å, and the atoms were relaxed in the fixed cell. Each of two unlike sites was calculated.", "The values leave out spin–orbit coupling.", "The remaining notes are on the crystal's structure and ground state.", "r²SCAN puts the magnetic metals Cr, Fe and Co too low in energy beside many of their compounds, so one that has been made can seem unstable, most of all where that element is among its competing phases. r²SCAN puts grey tin, the reference for Sn, about 0.1 eV per atom too far below white tin, the metal (against the real difference in Mehl et al., arXiv:2010.07168). So a metal's formation energy can be about 0.1 eV too high for each Sn atom, as our fit to measured intermetallics also finds, with a wide scatter. That changes its energy above the hull only where elemental Sn is a competing phase.", "r²SCAN can give a metal moments that are too large, or that the real one lacks, and can choose the wrong order."], "values": {"replaces": "Fe", "heat_of_solution_from_its_element_eV": 0.25, "chemical_potential_of_the_replaced_atom_for_that_heat_from_its_element_eV": 0.0, "heat_of_solution_at_saturation_eV": 0.25, "change_of_volume_Å3_per_solute_atom": 0.2}, "structure": {"cell": {"a": 5.484, "c": 4.351}, "sites": [["Fe", "6h", 0.8493, 0.6986, 0.25], ["Sn", "2c", "1/3", "2/3", 0.25]], "relaxed_in": "r²SCAN", "starting_structure": "a measured one from the Crystallography Open Database"}, "ground_state": {"method": "r²SCAN", "program": "dft", "energy_above_hull_meV_per_atom": 64, "magnetic_order": "ferromagnetic"}, "notes_on_the_results": {"notes": ["Its heat of solution on Fe is 0.25 eV, counted from fcc Cu (space group Fm-3m). By these energies the host lies above a mixture of other phases, and so can't grow in equilibrium. The conditions that those would set stand in for its growth, with a chemical potential, counted from the element at 0 K, of 0.00 eV for Fe. The heat would be 0.47 eV on Sn. None of the compounds of Cu that were calculated would form first in that growth, so the heat at saturation is the same. The higher the heat at saturation, the less dissolves. The host lies 64 meV per atom above its competing phases of other formulas, and is taken as level with them for the chemical potentials, which is a convention: setting them by the host and some of those phases could move a heat by many times that much.", "With the Cu on Fe, relaxing moves the nearest atoms: 6 Fe by 0.01 Å inwards; 4 Sn by under 0.01 Å. The Cu ends 0.17 Å off the site, and as nearest neighbours has 8 Fe at 2.61 to 2.92 Å and 4 Sn at 2.68 to 2.73 Å. By the cell's stress and the host's bulk modulus, each atom of Cu would hardly change the crystal's volume, by 0.2 Å³. The Cu has next to no moment. It changes the crystal's net moment by −2.47 μB.", "On Sn the Cu would change the volume by −8.3 Å³, and has 12 Fe at 2.65 to 2.68 Å.", "No site between the atoms was calculated. Each cell was relaxed again after the Cu had been pushed 0.3 Å off its place, so that no symmetry could hold it. That gained no more than 0.02 eV. A lower form may still have been missed. Zero-point motion and the entropy of vibrations are left out."]}, "run_times": {"this_property": ["Choice of a supercell: 3 s on 16 vCPUs (Intel Xeon).", "r²SCAN single point (8 atoms, 1,296 k-points, spin-polarised): 47 s on 4 vCPUs (AMD EPYC).", "r²SCAN single point, 2 runs (8 atoms, 1,296 k-points, spin-polarised): 48 to 52 s each on 4 vCPUs (AMD EPYC).", "r²SCAN single point, 6 runs (48 atoms, spin-polarised): from 40 s (25 k-points) to 6.9 min (6×6×6 k-mesh) on 16 vCPUs (AMD EPYC), summing to 15 min.", "r²SCAN relaxation in a fixed cell, 6 runs (48 atoms, 25 k-points, spin-polarised): from 82 s (6 steps) to 3.3 min (5 steps) on 16 vCPUs (AMD EPYC), summing to 12 min.", "Together these used 7.3 vCPU-hours.", "Its runs, timed or not, include those on the perfect crystal, but not any shared ones behind its elements' energies and its competing phases."]}}